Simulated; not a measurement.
{"formula": "IrSiTe", "space_group": "P2_1/c", "property": "large polarons", "method": {"name": "r²SCAN, by Fröhlich's model and Feynman's solution of it, from the band masses, the Born charges and the vibrations at Γ", "program": "dft", "known_error": "In our tests on six simple semiconductors and halides, the electrons' coupling lay within 20% of the value that follows from measurements in five (listed by Devreese, arXiv:cond-mat/0004497) and was half of it in CuCl (whose measured phonon we took from memory), and holes, edges of d or f bands and compounds of Pb, Bi or Po weren't tested."}, "notes": ["Spin–orbit coupling is left out. Where an edge is made of the levels of Ir or Te, other than s levels, it can change that carrier's mass severalfold, and the other values change with the mass.", "Masses are in electron masses, at the polar phonons' energy from each band edge, and α is the Fröhlich coupling. The model leaves out short-range forces, which can trap a carrier whatever its α.", "Here k is in the reciprocal vectors of the cell that is given."], "caution": "Some of these results are doubtful; see the notes after them.", "values": {"electron_frohlich_coupling": 0.332, "electron_polaron_binding_meV": 12, "electron_polaron_mass_m_e": 1.3, "hole_frohlich_coupling": 0.194, "hole_polaron_binding_meV": 7.2, "hole_polaron_mass_m_e": 0.38, "mean_longitudinal_polar_phonon_meV": 37}, "structure": {"cell": {"a": 6.358, "b": 6.289, "c": 6.363, "beta": 113.54}, "sites": [["Ir", "4e", 0.2108, 0.016, 0.2058], ["Si", "4e", 0.143, 0.1477, 0.8328], ["Te", "4e", 0.3405, 0.6191, 0.1417]], "relaxed_in": "r²SCAN", "starting_structure": "a calculated one from the Alexandria database"}, "ground_state": {"method": "r²SCAN", "program": "dft", "energy_above_hull_meV_per_atom": 0, "magnetic_order": "none"}, "notes_on_the_results": {"notes": ["ε∞ is 16.59 and ε₀ is 22.2, and 1/ε∞ − 1/ε₀, as a mean over directions, is 0.0152. The longitudinal polar modes that screen most lie between 22 and 55 meV.", "Electrons, at Γ: the conductivity mass is 1.2, and α uses ⟨√m⟩² = 1.2. Summed over the polar modes, α is 0.33, and with a mean phonon of 37 meV the length √(ħ/2mω) is 9.1 Å. The polaron is bound by 12.3 meV, and its mass is 1.3. Another valley at a point near k = (0.12, 0.38, −0.41), 0.06 eV further from the gap, is left out.", "Holes, at a point near k = (0.09, 0, 0.36): the conductivity mass is 0.36, and α uses ⟨√m⟩² = 0.43. Summed over the polar modes, α is 0.19, and with a mean phonon of 37 meV the length √(ħ/2mω) is 15.4 Å. The polaron is bound by 7.2 meV, and its mass is 0.38. With the band's anisotropy, the coupling is taken to add to the polaron's mass as α = 0.24 would in a round band. By direction and band, the masses run from about 0.18 to 1.1 or more, so one mass stands for them only roughly. Another valley at a point near k = (0.48, 0, −0.28), 0.07 eV further from the gap, is left out.", "With so narrow a calculated gap, ε∞ and a light band's mass can be far off, and the polarons' values with them.", "The remaining notes are on the crystal's structure and ground state.", "Without spin–orbit coupling, a narrow gap in r²SCAN of a compound of Sb, Te, Hg or Tl can be too wide as well as too narrow."]}, "run_times": {"this_property": ["r²SCAN DFPT Γ-point phonons, permittivity and Born charges with their ground state (12 atoms, 90 k-points, 504-point k-mesh for the density and further k-points of its own for the field's response): 6.7 min on 16 vCPUs (Intel Xeon).", "r²SCAN single point with band energies, 2 runs (12 atoms, 40 k-points): 12 s (bands at 105 k-points) and 18 s (bands at 197 k-points) on 16 vCPUs (Intel Xeon).", "r²SCAN single point with band energies, 7 runs (12 atoms, 40 k-points): from 14 s (bands at 1 k-point) to 25 s (bands at 29 k-points) on 4 vCPUs (Intel Xeon), summing to 2.4 min.", "Together these used 2.1 vCPU-hours."]}}